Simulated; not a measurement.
{"formula": "AgInW2O8", "space_group": "C2/c", "property": "lattice thermal conductivity", "of": {"temperature_K": 600}, "method": {"name": "the phonons' Boltzmann equation with three-phonon, four-phonon and isotope scattering, and wave-like tunnelling between branches, on forces from r²SCAN", "program": "The DFT code, phono3py 4.13 and FourPhonon 1.3, with our own scripts for the force constants", "known_error": "In our test of r²SCAN near 300 K on 7 crystals with such strongly damped phonons, it was typically a factor of 1.4 from the measured value, and mostly too low."}, "notes": ["The crystal is taken as perfectly ordered, and any mixing of its elements on one kind of site, as in a solid solution, would usually lower the conductivity, and greatly if their masses differ widely.", "The conductivity is a mean over directions, for the perfect lattice as it is at 0 K, whether or not that survives to this temperature.", "The force constants were fitted to the forces in 70 randomly displaced supercells, with Born charges found by perturbation theory with r²SCAN.", "The strongest bonds set the cubic forces' share, which says little of a loosely held atom.", "The carriers' medians are weighted by the heat that each mode carries, and that of the free path needn't be the product of the other two. These medians follow whichever modes still carry the heat, so more scattering can raise them.", "The carriers' speed along a direction is only its part that way, and the figures that name no direction are of the mean.", "Branches are counted from the lowest at each wavevector.", "The phonons' mesh has 270 wavevectors, and a listed mode's share of the heat is that of all its equivalent wavevectors together. The modes nearest Γ also stand for the longer waves that the mesh misses, so their shares, and those of the lowest frequencies, depend on the mesh.", "Tunnelling between branches is in the conductivity, and is left out of the shares of the heat and of the medians.", "Wavevectors q are in the reciprocal axes of the conventional cell.", "The values leave out spin–orbit coupling.", "The remaining notes are on the crystal's structure and ground state.", "r²SCAN puts Cu's and Ag's filled d levels too high, so such a compound's gap is typically 0.8 to 1.5 eV too narrow, and can close."], "caution": "Some of these results are doubtful; see the notes after them.", "values": {"conductivity_W_per_m_K": 2.2, "conductivity_by_axis_W_per_m_K": {"a": 2.0, "b": 1.4, "c": 3.1}, "isotopically_pure_conductivity_W_per_m_K": 2.2, "conductivity_in_100_nm_grains_W_per_m_K": 1.9, "conductivity_by_axis_within_one_100_nm_grain_W_per_m_K": {"a": 1.8, "b": 1.3, "c": 2.6}, "frequency_below_which_heat_is_carried_in_100_nm_grains_cm-1": {"50%": 60, "90%": 624}, "percent_of_heat_by_the_lowest_three_branches_in_100_nm_grains": 54, "lattice_thermal_diffusivity_mm2_per_s": 0.71, "isochoric_heat_capacity_MJ_per_m3_K": 3.05, "heat_carriers": {"median_free_path_nm": 10, "median_speed_km_per_s": 2.3, "median_lifetime_ps": 4.0, "percent_of_heat_capacity_that_carries_half_the_heat": 0.99}, "heat_carriers_along_the_best_direction": {"median_speed_km_per_s": 1.9, "median_lifetime_ps": 4.3, "percent_of_heat_capacity_that_carries_half_the_heat": 0.65}, "heat_carriers_along_the_worst_direction": {"median_speed_km_per_s": 1.6, "median_lifetime_ps": 5.2, "percent_of_heat_capacity_that_carries_half_the_heat": 0.28}, "frequency_below_which_heat_is_carried_cm-1": {"50%": 54, "90%": 474}, "percent_of_heat_by_frequency_cm-1": {"0 to 100": 75, "100 to 200": 8, "200 to 300": 4, "300 to 400": 3, "400 to 500": 1, "500 to 600": 1, "600 to 700": 2, "700 to 800": 3, "over 800": 5}, "percent_of_heat_by_branch": {"1": 19, "2": 23, "3": 18, "4": 5, "5": 2, "6": 2, "7 to 72": 31}, "modes_that_carry_the_most_heat": [{"branch": 3, "at": "q = (0, 0, 1/9)", "equivalent_wavevectors": 2, "frequency_cm-1": 39, "speed_km_per_s": 5.2, "lifetime_ps": 17, "percent_of_heat": 5.0}, {"branch": 2, "at": "q = (0, 0, 1/9)", "equivalent_wavevectors": 2, "frequency_cm-1": 20, "speed_km_per_s": 2.8, "lifetime_ps": 31, "percent_of_heat": 2.5}, {"branch": 3, "at": "q = (0, 1/3, 0)", "equivalent_wavevectors": 2, "frequency_cm-1": 42, "speed_km_per_s": 4.2, "lifetime_ps": 8.6, "percent_of_heat": 2.3}, {"branch": 2, "at": "q = (1/5, 1/3, 0)", "equivalent_wavevectors": 4, "frequency_cm-1": 29, "speed_km_per_s": 2.8, "lifetime_ps": 13, "percent_of_heat": 2.2}, {"branch": 3, "at": "q = (1/5, 0, 0)", "equivalent_wavevectors": 2, "frequency_cm-1": 31, "speed_km_per_s": 4.4, "lifetime_ps": 12, "percent_of_heat": 2.1}, {"branch": 3, "at": "q = (0, 1/3, 1/9)", "equivalent_wavevectors": 4, "frequency_cm-1": 57, "speed_km_per_s": 4.2, "lifetime_ps": 5.2, "percent_of_heat": 2.0}, {"branch": 1, "at": "q = (0, 0, 1/9)", "equivalent_wavevectors": 2, "frequency_cm-1": 19, "speed_km_per_s": 2.7, "lifetime_ps": 21, "percent_of_heat": 1.6}, {"branch": 2, "at": "q = (0, 1/3, 1/9)", "equivalent_wavevectors": 4, "frequency_cm-1": 30, "speed_km_per_s": 2.6, "lifetime_ps": 9.9, "percent_of_heat": 1.5}], "heat_capacity_weighted_anharmonic_linewidth_percent_of_frequency": 4.4, "cubic_forces_at_classical_thermal_displacements_percent_of_harmonic": 20, "four_phonon_percent_of_heat_carrying_phonons_scattering": 13, "tunnelling_percent_of_conductivity": 26}, "structure": {"cell": {"a": 10.026, "b": 11.815, "c": 5.061, "beta": 90.82}, "sites": [["Ag", "4e", 0, 0.1438, 0.25], ["In", "4e", 0, 0.667, 0.25], ["W", "8f", 0.2455, 0.4113, 0.2579], ["O", "8f", 0.1208, 0.3241, 0.1016], ["O", "8f", 0.1352, 0.1914, 0.6336], ["O", "8f", 0.14, 0.4428, 0.5694], ["O", "8f", 0.1594, 0.0412, 0.0385]], "relaxed_in": "r²SCAN", "starting_structure": "a guess, made by putting other elements into another crystal's structure, and relaxing or resizing it with learned potentials"}, "ground_state": {"method": "r²SCAN", "program": "dft", "energy_above_hull_meV_per_atom": 0, "magnetic_order": "none"}, "notes_on_the_results": {"notes": ["The conductivity would be 12% higher without four-phonon scattering, and unchanged in the relaxation-time approximation.", "Our own correction for the longest sound waves, which phono3py's mesh samples poorly, gives 10% of the conductivity.", "The grains' walls are taken to scatter every phonon. The conductivity in grains includes 0.56 W/(m K) of tunnelling, which was calculated again with the walls' scattering added to the modes' widths. The values by axis within one grain include tunnelling.", "Tunnelling isn't calculated again for the mean values without four-phonon scattering and with one isotope of each element, but is held at 0.56 W/(m K).", "By the fitted force constants, the lowest optical mode at Γ is 54 cm⁻¹, with 51% of its kinetic energy on Ag, 28% on W and 14% on In; and the lowest mode of the waves that double the cell, at q = (1/2, 1/2, 0), is 37 cm⁻¹, with 47% of its kinetic energy on W, 22% on Ag, 16% on In and 15% on O. Under 40 cm⁻¹ the fit can be off by tens of cm⁻¹, and can hide a weak instability. A mode can be low because its atoms are heavy, so these shares needn't show which atom is held most loosely.", "At 600 K its phonons are strongly damped. Heat then also shifts their frequencies, which is left out, and can change the value by a third or more.", "A separate calculation of its harmonic spectrum, by frozen waves, found no imaginary mode at its own wavevectors."]}, "run_times": {"this_property": ["Drawing of randomly displaced supercells: 2 s on 4 vCPUs (AMD EPYC).", "r²SCAN single point, 72 runs: from 8 s (72 atoms, 4 k-points) to 71 s (120 atoms, 2×2×2 k-mesh) on 16 vCPUs, summing to 29 min.", "r²SCAN single point, 2 runs (96 atoms, 2 k-points): 41 to 43 s each on 4 vCPUs (Intel Xeon).", "r²SCAN DFPT permittivity and Born charges with their ground state (24 atoms, 54 k-points, further k-points of its own for the field's response): 57 s on 16 vCPUs (Intel Xeon).", "phono3py and FourPhonon, phonon Boltzmann transport with three-phonon scattering and randomly sampled four-phonon processes, after a fit of force constants to given forces (24 atoms, 270 three-phonon q-points): 13 min on 16 vCPUs (AMD EPYC).", "Together these used 12 vCPU-hours."]}}